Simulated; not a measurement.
{"formula": "C5H16CdCl2O9P2", "space_group": "P-1", "property": "spin–orbit splittings at the band edges", "method": {"name": "r²SCAN with spin–orbit coupling", "program": "dft", "known_error": "In our tests on 11 semiconductors with no atom heavier than tellurium, r²SCAN's split-off energies were typically 5% under the measured ones (in Carrier and Wei, arXiv:cond-mat/0403409), while its gaps are usually too narrow, and its spin splittings have had only one test against measurement (Sakano et al., arXiv:1205.3005)."}, "notes": ["The bands, and so the gap, were made self-consistent with spin–orbit coupling, with no atom moved.", "The crystal has an inversion, which with time reversal keeps every level twofold, so no band's spins are split.", "Coordinates of k are in the reciprocal axes of the conventional cell.", "The remaining notes are on the crystal's structure and ground state.", "The gap in r²SCAN+rVV10 is typically 20 to 30% too narrow, by our tests."], "structure": {"cell": {"a": 7.393, "b": 8.484, "c": 11.646, "alpha": 98.88, "beta": 98.37, "gamma": 90.35}, "sites": [["Cd", "1a", 0, 0, 0], ["Cd", "1e", 0.5, 0.5, 0], ["H", "2i", -0.0156, 0.3198, 0.0475], ["H", "2i", 0.0393, 0.3865, 0.6384], ["H", "2i", 0.0252, 0.8164, 0.5468], ["H", "2i", 0.0255, 0.8075, 0.7939], ["H", "2i", 0.0953, 0.8897, 0.4248], ["H", "2i", 0.1222, 0.5432, 0.4696], ["H", "2i", 0.1524, 0.6932, 0.0701], ["H", "2i", 0.1551, 0.3313, 0.9084], ["H", "2i", 0.1734, 0.4714, 0.8414], ["H", "2i", 0.1951, 0.9226, 0.8086], ["H", "2i", 0.2588, 0.818, 0.5308], ["H", "2i", 0.2593, 0.1303, 0.666], ["H", "2i", 0.3475, 0.926, 0.2254], ["H", "2i", 0.4319, 0.0374, 0.5895], ["H", "2i", 0.4549, 0.2419, 0.6504], ["H", "2i", 0.4863, 0.1749, 0.852], ["C", "2i", 0.0968, 0.6346, 0.4133], ["C", "2i", 0.1204, 0.8001, 0.4829], ["C", "2i", 0.3968, 0.3376, 0.2684], ["C", "2i", 0.4063, 0.1256, 0.6636], ["C", "2i", 0.4937, 0.9133, 0.223], ["P", "2i", 0.227, 0.4854, 0.224], ["P", "2i", 0.4484, 0.1912, 0.1404], ["O", "2i", 0.0418, 0.4028, 0.1916], ["O", "2i", 0.0406, 0.7388, 0.0336], ["O", "2i", 0.0644, 0.9199, 0.8138], ["O", "2i", 0.2318, 0.6201, 0.334], ["O", "2i", 0.244, 0.3868, 0.8727], ["O", "2i", 0.2716, 0.1187, 0.0759], ["O", "2i", 0.3034, 0.5612, 0.1321], ["O", "2i", 0.4305, 0.9346, 0.7977], ["O", "2i", 0.4291, 0.7237, 0.9233], ["Cl", "2i", 0.3085, 0.2345, 0.3729], ["Cl", "2i", 0.394, 0.5599, 0.6625]], "relaxed_in": "r²SCAN+rVV10", "starting_structure": "a measured one from the Crystallography Open Database"}, "values": {"r²SCAN_gap_without_the_coupling_eV": 5.02, "r²SCAN_gap_with_the_coupling_eV": 5.02, "valence_top_at": "zone-boundary point k = (0.5, 0.5, −0.5)", "conduction_bottom_at": "Γ", "valence_spin_splitting_meV": 0, "valence_spin_splitting_coefficient_α_eV_Å": 0, "conduction_spin_splitting_meV": 0, "conduction_spin_splitting_coefficient_α_eV_Å": 0}, "ground_state": {"method": "r²SCAN+rVV10", "program": "dft", "energy_above_hull_meV_per_atom": 158, "magnetic_order": "none"}, "notes_on_the_results": {"notes": ["Without the coupling, neither edge is a threefold level that lies clear of the other bands, so no split-off energy is given."]}, "run_times": {"this_property": ["r²SCAN single point, 2 runs (70 atoms): 10 s (18 k-points) and 33 s (60 k-points) on 16 vCPUs (AMD EPYC).", "r²SCAN single point with band energies, 2 runs (70 atoms, 18 k-points): 22 s (bands at 46 k-points) and 45 s (bands at 65 k-points) on 16 vCPUs (AMD EPYC).", "r²SCAN+SOC single point with band energies (70 atoms, 18 k-points, with a search for the band edges over many further k-points): 45 s on 16 vCPUs (AMD EPYC).", "Together these used 41 vCPU-minutes."]}}